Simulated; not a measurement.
{"formula": "YTl3", "space_group": "Pm-3m", "property": "dilute substitutional solute", "of": {"solute": "As"}, "method": {"name": "r²SCAN supercell, relaxed in a fixed cell and corrected for its strain", "program": "dft", "known_error": "In pure non-magnetic metals, plain r²SCAN missed 22 measured heats of solution by 0.13 eV on average and up to 0.5, 32 changes of volume by 0.6 Å³ and up to 3.8, with transition metals' the worst, and 18 bindings with a vacancy by 0.07 eV and up to 0.2, and all three heats at saturation were 0.3 to 0.7 eV too high; no compound was checked."}, "notes": ["One atom of As took the place of one of Tl or Y in a supercell of 48 atoms that repeats every 11.6 Å, and the atoms were relaxed in the fixed cell. Each of two unlike sites was calculated.", "The values leave out spin–orbit coupling."], "caution": "The crystal's structure or ground state is in some doubt; see the notes after the results.", "structure": {"cell": {"a": 4.732}, "sites": [["Y", "1a", 0, 0, 0], ["Tl", "3c", 0, 0.5, 0.5]], "relaxed_in": "r²SCAN", "starting_structure": "a measured one from the Crystallography Open Database"}, "values": {"replaces": "Tl", "heat_of_solution_from_its_element_eV": -0.66, "chemical_potential_of_the_replaced_atom_for_that_heat_from_its_element_eV": -0.07, "heat_of_solution_at_saturation_eV": 1.84, "change_of_volume_Å3_per_solute_atom": -1.3, "strongest_binding_with_a_neighbouring_vacancy_that_is_not_rare_at_that_chemical_potential_eV": 0.1, "that_vacancy_is_of": "Tl"}, "ground_state": {"method": "r²SCAN", "program": "dft", "energy_above_hull_meV_per_atom": 0, "magnetic_order": "none"}, "notes_on_the_results": {"notes": ["Its heat of solution on Tl is −0.66 eV, counted from black As (space group Cmce, not its usual form), so dissolving it gives off heat. That is for the growth of the host that favours the solute most, with a chemical potential, counted from the element at 0 K, of −0.07 eV for Tl, in equilibrium with solid Y₃Tl₅ from the Materials Project. The heat would be 1.06 eV on Y, in the growth that favours each. So those differences needn't be site preferences. The As prefers the site of Tl to that of Y by 1.94 eV where the host is grown poorest in Tl, and the site of Tl to that of Y by 1.65 eV where it is poorest in Y. At saturation the heat on Tl is 1.84 eV, with chemical potentials, counted from the elements at 0 K, of −2.43 eV for As and 0.00 eV for Tl, in equilibrium with elemental Tl and solid YAs from the Materials Project. The higher the heat at saturation, the less dissolves.", "With the As on Tl, relaxing moves the nearest atoms: 4 Y by 0.37 Å inwards; 8 Tl by 0.09 Å outwards on average. The As stays on the site, and as nearest neighbours has 4 Y at 2.97 Å and 8 Tl at 3.41 to 3.45 Å. By the cell's stress and the host's bulk modulus, each atom of As would shrink the crystal by 1.3 Å³, or 5% of a mean atom's volume. This state has no moments, and no run started with one on the solute.", "On Y the As would change the volume by +16.7 Å³, ends 1.49 Å off the site, and has 4 Tl at 2.79 Å and 1 Y at 3.08 Å.", "Its binding energy with a vacancy of Tl at 3.35 Å is 0.10 eV, so they attract. There the As, which is on Tl, moves 0.10 Å towards the empty site. With other neighbours it is −0.16 eV for Y at 3.35 Å. Each is counted from the solute and the vacancy in cells of their own, with every cell corrected for its strain. A lone vacancy takes 0.52 eV on Tl and 1.08 eV on Y, in the growth for which the heat of solution is given. A kind that takes over 0.3 eV more than the cheapest is rare, and its binding doesn't count. In the cell that gives the binding of 0.10 eV, one Tl lies 5.8 Å away, about as far as the supercell reaches, yet its bond to one Tl, which is 5.8 Å from the defect, goes from 3.35 to 3.49 Å. So the distortion may be that of the defect and its copies together, and a lone one's may differ.", "No site between the atoms was calculated. Each cell was relaxed again after the As, or a lone vacancy's neighbour, had been pushed 0.3 Å off its place, so that no symmetry could hold it. That lowered the cell's energy by 0.75 eV for the lone As on Y, and the results above are for that form. A lower form may still have been missed. Zero-point motion and the entropy of vibrations are left out.", "The remaining notes are on the crystal's structure and ground state.", "Learned potentials relaxed some other structures of this formula and put them higher, and DFT didn't calculate them, so one may still be lower.", "Spin–orbit coupling takes the ground state's density of states at the Fermi level from 0.49 to 0.60 per eV per atom."]}, "run_times": {"this_property": ["Choice of a supercell: 2 s on 16 vCPUs (AMD EPYC).", "r²SCAN single point, 3 runs (4 atoms, 1,500 k-points): 27 to 29 s each on 4 vCPUs (Intel Xeon), summing to 84 s.", "r²SCAN single point, 7 runs (5×5×5 k-mesh): from 67 s (48 atoms) to 7.8 min (47 atoms) on 16 vCPUs, summing to 26 min.", "r²SCAN relaxation in a fixed cell, 19 runs (18 k-points): from 27 s (48 atoms, 3 steps) to 3.2 min (48 atoms, 11 steps) on 16 vCPUs, summing to 24 min.", "Together these used 13 vCPU-hours.", "Its runs, timed or not, include those on the perfect crystal, but not any shared ones behind its elements' energies and its competing phases."]}}